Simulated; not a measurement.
{"material": "amorphous Fe₇₂B₁₆Cr₆Si₆", "nominal_atomic_percent": {"B": 16.0, "Cr": 6.0, "Fe": 72.0, "Si": 6.0}, "how_its_cells_were_made": "The learned potential PET-OMat-S 1.0 cooled 4 melts of about 100 atoms (starting temperature 2300 to 2500 K) at 63 to 69 K/ps, with its pressure corrected to DFT's, to 45% of their starting temperature, and then to 300 K in a few ps. VASP, in r²SCAN at one k-point, with collinear spin from a ferromagnetic start, then relaxed each glass's atoms and volume at 0 K. So fast a quench leaves more disorder than a real glass has, and the composition may really crystallise or unmix.", "cell": "Number 2 of 4. One cell's values scatter about the glass's.", "atoms_in_the_cell": {"B": 16, "Cr": 6, "Fe": 72, "Si": 6}, "structure": {"method": "A learned potential's quench, relaxed in r²SCAN by VASP.", "cubic_cell_side_angstrom": 10.277, "positions_angstrom": {"B": [[6.33, 5.89, 3.91], [8.07, 3.23, 3.43], [3.65, 5.85, 6.47], [9.37, 1.25, 1.36], [6.15, 0.1, 9.07], [1.46, 5.92, 9.19], [7.47, 0.22, 3.69], [7.18, 8.13, 6.6], [1.62, 2.78, 5.34], [1.54, 3.67, 1.46], [1.03, 8.93, 0.1], [4.34, 8.55, 5.5], [9.19, 5.55, 1.5], [2.01, 1.63, 9.09], [5.32, 3.41, 5.65], [7.77, 8.72, 3.57]], "Cr": [[0.86, 2.0, 0.59], [5.66, 9.56, 7.19], [0.37, 6.68, 4.63], [1.26, 2.54, 3.23], [2.84, 5.26, 0.61], [8.78, 2.58, 9.97]], "Fe": [[2.56, 7.72, 9.88], [7.97, 1.09, 7.88], [1.51, 0.58, 4.65], [9.76, 9.31, 4.44], [5.05, 0.53, 0.67], [1.63, 6.18, 7.08], [7.15, 6.95, 2.02], [7.4, 1.98, 5.03], [4.48, 5.1, 4.66], [2.97, 7.14, 5.04], [4.59, 7.29, 0.8], [2.09, 4.78, 4.78], [5.24, 1.3, 5.86], [6.05, 9.35, 4.78], [0.74, 3.92, 6.75], [7.34, 4.29, 1.26], [9.94, 1.72, 5.84], [10.05, 0.14, 9.71], [7.8, 7.2, 4.8], [0.53, 6.8, 0.62], [8.5, 3.37, 7.04], [7.41, 4.26, 8.97], [0.78, 10.23, 2.1], [5.77, 7.45, 8.32], [5.19, 5.37, 2.12], [1.39, 8.71, 6.07], [3.25, 4.01, 2.71], [5.55, 6.98, 5.9], [4.3, 9.24, 9.26], [2.49, 0.16, 0.2], [0.76, 5.22, 2.6], [5.02, 7.51, 3.49], [2.04, 3.79, 8.78], [7.58, 6.23, 7.44], [5.1, 2.81, 1.61], [5.37, 1.11, 3.4], [7.34, 1.78, 2.05], [7.05, 4.67, 5.48], [3.44, 7.95, 7.36], [9.87, 3.74, 4.54], [9.51, 3.38, 1.99], [9.32, 1.37, 3.51], [3.43, 10.17, 6.34], [8.05, 8.89, 8.39], [6.06, 3.63, 3.59], [0.37, 7.85, 8.6], [5.48, 4.97, 7.25], [0.25, 4.51, 0.14], [3.42, 3.7, 6.75], [0.11, 2.18, 8.32], [6.14, 9.38, 2.28], [3.1, 1.16, 2.34], [7.74, 0.29, 0.1], [6.13, 2.69, 7.5], [6.54, 8.47, 0.09], [8.04, 9.97, 5.85], [8.39, 5.28, 3.42], [1.89, 9.82, 8.36], [8.65, 9.74, 2.07], [9.82, 5.27, 8.36], [9.39, 7.73, 6.62], [4.84, 3.87, 9.49], [4.1, 1.46, 8.53], [2.02, 1.59, 6.97], [10.04, 10.07, 7.19], [3.59, 2.42, 4.54], [3.69, 5.83, 8.64], [2.8, 6.61, 2.73], [3.56, 9.65, 3.95], [8.39, 6.32, 10.01], [9.5, 7.51, 2.55], [3.13, 2.64, 0.37]], "Si": [[9.1, 8.44, 0.24], [1.52, 8.5, 3.54], [3.56, 9.04, 1.73], [6.37, 2.18, 9.87], [9.24, 5.43, 6.03], [6.06, 5.86, 10.1]]}}, "density": {"method": "The volume that VASP's r²SCAN gave after the learned potential's quench.", "known_error": "Against 31 measured amorphous metals it was 3% high on average, and its root-mean-square error in a change was 9%.", "g_per_cm3": 7.15}}